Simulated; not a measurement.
{"material": "amorphous SiO₂/largely crystalline HfO₂ with an oxide layer of Sr, at 3.6×10¹⁴ cations/cm²", "family": "thinner and thicker dipole layers between amorphous silica and largely crystalline hafnia", "design": {"dopant": "Sr", "codopant": null, "share": 50, "cations": 4}, "added_cations_1e14_per_cm2": {"Sr": 3.63}, "method": "Learned potentials made this structure. NEP89 quenched the two films, and PET-MAD relaxed them, and then, with every mass set to 25 u, melted the middle of the stack at 5000 K, held it at 3200 K for 4.5 ps, cooled it to 1400 K in 9 ps and then to 100 K, and relaxed it. r²SCAN at 500 eV (PAW, Γ point, dipole correction) then relaxed it for up to 12 steps, towards 0.12 eV/Å. Atoms tagged 0 stayed where the potentials put them, and those tagged 2 moved as one body. The undoped stacks' and crystalline oxides' values were calculated beforehand in the DFT code, with the same PAW files. A threshold shift is the vacuum step of a blank, which is the same stack with a layer of HfO₂, less this stack's. The blank's layer has as many cations as this one. What HSE06 adds to the blank is taken from a blank with eight. No cell was tested for whether bonds still join the silica to the hafnia.", "check_against_measurements": "At this dose the method failed its check. With La, Al and Y, mean shifts from the blank were 0.165 V off, where predicting no shift gives 0.166, though the three came out in the measured order. From the stack with no layer, which wasn't the check's zero, they were 0.05 V off. The measured values were interpolated or scaled from other doses, and the other elements and quantities are unchecked at this one. Measured with Sr alone, in other stacks: the most negative of five caps of unknown dose (Kirsch et al., Applied Physics Letters, 2008), whose shifts were 0.25 to 0.6 V in size (Sivasubramani et al., VLSI Symposium 2007).", "limits": "There is no silicon channel, gate metal or fixed charge, and the layer was put at the interface by hand. The potentials have no explicit long-range electrostatics. PET-MAD's energies favour large dipoles more than r²SCAN's do, so it probably exaggerates differences between layers. The slab's free faces can set its gap. The melt's height is fixed by an assumed volume for each oxide, which the added thickness mostly repeats.", "note": "This is one small glass. Its step scatters from glass to glass by 0.6 to 1.2 V, depending on the layer, so only the mean of many is a prediction. A state's shares are as the DFT code divides it among the atoms, and another division would give other shares.", "zero_of_the_shifts": "The blank only adds HfO₂ to HfO₂, which should shift nothing, yet its vacuum step lies 0.21 ± 0.05 V from that of the stack with no layer, for an unknown cause. So the zero of these shifts is unsure by about that much, and those from the blank were mostly more negative than the measured ones.", "threshold_shift_of_all_cells_V": {"mean": -0.639, "standard_error": 0.076, "cells": 128, "mean_from_the_stack_with_no_layer": -0.425}, "r2SCAN": {"vacuum_step_hafnia_less_silica_eV": -1.142, "slab_gap_eV": 3.745, "highest_filled_state_shares": {"O": 0.93, "Si": 0.0, "Hf": 0.04, "Sr": 0.02}, "lowest_empty_state_shares": {"O": 0.57, "Si": 0.17, "Hf": 0.13, "Sr": 0.13}, "threshold_shift_V": -1.333, "largest_force_left_eV_per_angstrom": 0.296, "dopants": {"Sr": {"effective_coordination_number": 4.96, "oxygen_bond_angstrom": 2.561, "share_of_its_oxygens_on_Si": 0.56, "share_of_its_oxygens_on_Hf": 0.62}}, "Si_O_Si_bridges": 43, "oxygens_on_one_Si": 10, "O_O_bonds": 0}, "structure_from_the_learned_potentials": {"cell_angstrom": [10.5, 10.5, 28.0], "elements": "O O O O O O Si Si Si O O O Si O Si Si Si Si O O O O O Si O O O Si O O Si O O O Si O O O Si O O Si O O O O O Si Si O Si O O O O O Si O O Si O Si O Si Si Si O O Si O O O O Hf Hf O Hf Hf O O Hf O O O Hf O O O O O O O Hf O Hf O O O O O Hf Hf O O O Hf Hf Hf O Hf O Hf O O O Hf O Hf O O O O O Hf O O O O O Hf O O Hf O Hf O O O Hf O O Hf Hf O O O O Sr Sr Sr Sr O", "tags": "11001100000011010001100001110101101101101100000100001011100001010101011112222112122221212122212121222122211211112112121221211112221211111111221211111111", "positions_angstrom": [[8.512, 4.571, 11.914], [3.47, 4.958, 10.847], [2.245, 6.961, 6.035], [9.739, 0.756, 5.249], [1.498, 0.845, 11.102], [6.493, 10.422, 10.543], [4.377, 3.445, 6.817], [8.325, 4.834, 6.597], [2.793, 5.748, 6.964], [3.972, 4.904, 6.184], [1.731, 2.239, 8.887], [9.006, 8.667, 5.576], [3.178, 7.8, 14.832], [2.519, 7.193, 13.405], [6.05, 4.673, 8.825], [7.568, 0.41, 11.737], [5.438, 9.182, 6.653], [8.047, 7.608, 6.374], [8.058, 1.578, 7.02], [3.074, 6.616, 15.977], [2.756, 7.313, 10.743], [2.16, 9.079, 7.786], [0.265, 2.458, 6.825], [9.608, 6.411, 8.608], [4.755, 3.789, 8.377], [7.088, 3.893, 9.786], [0.446, 6.282, 12.011], [0.379, 10.154, 11.238], [3.973, 8.956, 5.978], [3.626, 2.452, 10.924], [6.451, 1.424, 6.897], [7.612, 2.053, 11.66], [3.593, 3.661, 13.224], [10.213, 9.863, 7.456], [9.3, 6.058, 11.753], [8.486, 7.056, 12.7], [1.187, 9.284, 5.378], [5.39, 5.998, 9.619], [6.776, 3.548, 15.353], [9.506, 5.06, 7.71], [9.241, 6.218, 10.14], [4.122, 3.755, 11.734], [5.422, 9.258, 8.296], [1.712, 4.614, 7.436], [3.032, 2.526, 6.703], [6.487, 8.022, 6.247], [5.645, 2.652, 6.185], [3.72, 6.234, 9.857], [9.346, 2.083, 6.159], [3.34, 6.514, 8.276], [2.411, 8.58, 6.25], [6.914, 4.845, 7.444], [7.175, 10.198, 13.09], [8.411, 7.38, 7.982], [0.316, 9.469, 9.826], [9.332, 0.054, 11.663], [2.652, 1.475, 10.078], [0.404, 7.352, 8.379], [8.251, 6.157, 5.66], [1.647, 2.975, 7.458], [6.047, 0.08, 6.094], [1.683, 7.387, 12.052], [5.942, 1.275, 8.43], [7.296, 3.61, 11.367], [10.173, 9.781, 5.835], [5.39, 0.048, 9.316], [8.738, 3.546, 5.676], [3.785, 0.344, 9.65], [0.667, 8.96, 8.4], [8.126, 3.754, 14.581], [0.908, 8.903, 12.197], [5.78, 4.015, 11.952], [0.015, 3.978, 17.152], [2.038, 4.43, 21.219], [9.035, 4.423, 21.225], [0.286, 0.288, 20.927], [0.291, 7.013, 22.32], [7.283, 8.184, 18.534], [5.642, 4.271, 19.083], [7.289, 5.538, 20.94], [9.215, 0.03, 17.168], [7.289, 0.289, 20.934], [5.54, 5.869, 22.751], [0.27, 3.01, 20.736], [3.787, 1.76, 22.32], [9.065, 6.92, 18.911], [2.036, 0.62, 22.737], [2.315, 1.563, 18.479], [5.535, 3.058, 22.704], [2.205, 6.919, 18.512], [2.046, 8.313, 22.683], [3.805, 8.262, 20.732], [0.282, 1.761, 22.319], [8.859, 4.167, 19.144], [3.796, 7.015, 22.32], [5.531, 1.712, 18.419], [9.042, 8.31, 22.697], [7.498, 9.352, 16.932], [2.042, 5.873, 22.743], [2.03, 3.06, 22.686], [5.541, 9.675, 21.216], [0.399, 7.975, 18.583], [9.038, 0.615, 22.745], [3.791, 0.289, 20.925], [5.546, 8.311, 22.695], [7.224, 2.68, 18.738], [3.678, 3.2, 15.156], [5.541, 4.424, 21.228], [5.636, 9.299, 19.19], [3.85, 2.743, 18.695], [1.979, 4.114, 18.95], [5.61, 5.358, 17.323], [5.533, 0.615, 22.743], [8.902, 1.641, 18.438], [7.357, 6.445, 17.046], [7.285, 1.761, 22.327], [1.928, 4.096, 15.431], [9.037, 9.674, 21.218], [3.903, 9.681, 17.2], [9.044, 5.868, 22.749], [3.795, 3.01, 20.739], [0.283, 9.242, 17.006], [3.793, 5.537, 20.935], [2.119, 10.466, 16.761], [5.242, 6.99, 18.29], [3.924, 4.061, 17.112], [5.679, 4.833, 15.253], [9.029, 3.058, 22.703], [7.283, 3.008, 20.742], [2.039, 9.679, 21.212], [9.022, 9.414, 19.073], [0.288, 5.536, 20.934], [3.791, 8.362, 18.643], [1.962, 9.415, 19.058], [0.442, 2.602, 18.533], [7.209, 3.801, 17.0], [0.444, 1.311, 16.951], [9.008, 0.552, 15.299], [1.862, 5.331, 17.063], [0.174, 6.485, 16.992], [0.285, 8.26, 20.734], [7.294, 7.015, 22.326], [9.029, 5.438, 17.598], [7.295, 8.259, 20.737], [4.756, 8.066, 14.534], [3.044, 1.404, 15.603], [2.298, 9.126, 15.199], [10.263, 2.696, 14.968], [5.662, 10.294, 15.426], [9.241, 9.127, 13.924], [6.198, 6.423, 13.49], [5.742, 2.315, 15.214]]}, "structure_after_r2SCAN": {"cell_angstrom": [10.5, 10.5, 28.0], "elements": "O O O O O O Si Si Si O O O Si O Si Si Si Si O O O O O Si O O O Si O O Si O O O Si O O O Si O O Si O O O O O Si Si O Si O O O O O Si O O Si O Si O Si Si Si O O Si O O O O Hf Hf O Hf Hf O O Hf O O O Hf O O O O O O O Hf O Hf O O O O O Hf Hf O O O Hf Hf Hf O Hf O Hf O O O Hf O Hf O O O O O Hf O O O O O Hf O O Hf O Hf O O O Hf O O Hf Hf O O O O Sr Sr Sr Sr O", "tags": "11001100000011010001100001110101101101101100000100001011100001010101011112222112122221212122212121222122211211112112121221211112221211111111221211111111", "positions_angstrom": [[8.598, 4.504, 11.85], [3.403, 4.833, 10.529], [2.245, 6.961, 6.035], [9.739, 0.756, 5.249], [1.473, 0.807, 11.072], [6.471, 10.4, 10.531], [4.377, 3.445, 6.817], [8.325, 4.834, 6.597], [2.793, 5.748, 6.964], [3.972, 4.904, 6.184], [1.731, 2.239, 8.887], [9.006, 8.667, 5.576], [2.92, 8.252, 14.68], [2.453, 7.289, 13.399], [6.05, 4.673, 8.825], [7.564, 0.343, 11.748], [5.438, 9.182, 6.653], [8.047, 7.608, 6.374], [8.058, 1.578, 7.02], [3.087, 7.148, 15.946], [2.841, 7.273, 10.78], [2.16, 9.079, 7.786], [0.265, 2.458, 6.825], [9.608, 6.411, 8.608], [4.755, 3.789, 8.377], [7.06, 3.902, 9.836], [0.486, 6.22, 11.931], [0.338, 10.139, 11.212], [3.973, 8.956, 5.978], [3.602, 2.369, 10.966], [6.451, 1.424, 6.897], [7.538, 2.0, 11.74], [3.246, 3.999, 12.93], [10.213, 9.863, 7.456], [9.316, 6.031, 11.734], [8.586, 7.064, 12.712], [1.187, 9.284, 5.378], [5.412, 6.027, 9.605], [6.193, 4.171, 14.9], [9.506, 5.06, 7.71], [9.208, 6.255, 10.132], [4.042, 3.787, 11.59], [5.422, 9.258, 8.296], [1.712, 4.614, 7.436], [3.032, 2.526, 6.703], [6.487, 8.022, 6.247], [5.645, 2.652, 6.185], [3.744, 6.222, 9.815], [9.346, 2.083, 6.159], [3.34, 6.514, 8.276], [2.411, 8.58, 6.25], [6.914, 4.845, 7.444], [7.121, 9.926, 12.981], [8.411, 7.38, 7.982], [0.241, 9.486, 9.793], [9.31, 0.05, 11.671], [2.634, 1.448, 10.07], [0.404, 7.352, 8.379], [8.251, 6.157, 5.66], [1.647, 2.975, 7.458], [6.047, 0.08, 6.094], [1.67, 7.36, 12.004], [5.942, 1.275, 8.43], [7.244, 3.593, 11.447], [10.173, 9.781, 5.835], [5.378, 0.05, 9.308], [8.738, 3.546, 5.676], [3.768, 0.324, 9.619], [0.667, 8.96, 8.4], [7.53, 3.934, 14.124], [0.881, 8.863, 12.108], [5.663, 3.932, 11.897], [-0.497, 4.536, 16.718], [1.535, 5.044, 20.764], [8.532, 5.038, 20.77], [-0.217, 0.902, 20.473], [-0.212, 7.627, 21.866], [6.745, 8.738, 18.116], [5.096, 4.889, 18.611], [6.786, 6.153, 20.486], [8.681, 0.614, 16.781], [6.786, 0.904, 20.479], [5.038, 6.484, 22.297], [-0.232, 3.624, 20.282], [3.284, 2.374, 21.865], [8.554, 7.504, 18.44], [1.533, 1.234, 22.282], [1.871, 2.202, 17.962], [5.032, 3.672, 22.25], [1.667, 7.507, 18.106], [1.543, 8.927, 22.229], [3.302, 8.876, 20.277], [-0.221, 2.376, 21.864], [8.34, 4.809, 18.686], [3.293, 7.629, 21.865], [5.076, 2.302, 17.956], [8.539, 8.924, 22.242], [6.971, 9.954, 16.569], [1.539, 6.487, 22.288], [1.527, 3.674, 22.232], [5.038, 10.289, 20.761], [-0.132, 8.547, 18.158], [8.535, 1.229, 22.29], [3.288, 0.904, 20.471], [5.043, 8.926, 22.24], [6.707, 3.368, 18.269], [3.019, 3.604, 14.809], [5.038, 5.038, 20.773], [5.114, 9.931, 18.74], [3.435, 3.337, 18.263], [1.468, 4.72, 18.508], [4.994, 6.067, 16.758], [5.03, 1.229, 22.288], [8.354, 2.283, 17.971], [6.844, 7.098, 16.561], [6.782, 2.375, 21.872], [1.436, 4.778, 15.027], [8.534, 10.288, 20.763], [3.422, 10.285, 16.744], [8.541, 6.482, 22.294], [3.292, 3.625, 20.284], [-0.283, 9.766, 16.541], [3.29, 6.151, 20.48], [1.574, 10.963, 16.418], [4.872, 7.585, 18.013], [3.436, 4.589, 16.651], [5.363, 5.592, 14.71], [8.526, 3.672, 22.248], [6.78, 3.622, 20.287], [1.536, 10.293, 20.757], [8.582, 10.008, 18.642], [-0.215, 6.15, 20.48], [3.343, 8.927, 18.176], [1.463, 10.024, 18.545], [-0.067, 3.188, 18.105], [6.687, 4.481, 16.525], [-0.083, 1.824, 16.628], [8.675, 0.917, 14.851], [1.372, 5.873, 16.732], [-0.315, 7.052, 16.517], [-0.218, 8.875, 20.28], [6.791, 7.629, 21.872], [8.495, 6.032, 17.116], [6.792, 8.873, 20.282], [4.386, 8.822, 14.341], [2.228, 1.84, 15.047], [1.716, 9.332, 14.966], [9.741, 3.11, 14.508], [5.31, 10.939, 15.107], [9.54, 9.171, 14.095], [6.184, 7.612, 13.277], [5.08, 2.979, 14.934]]}, "run_times": ["melt and quench of 2 cells with the learned potential PET-MAD, 64 runs (152 atoms): 2,214 to 6,472 s each on 4 vCPUs (AMD EPYC, Intel Xeon).", "r²SCAN relaxation, 128 runs (152 atoms): 79 to 532 s each on 16 vCPUs (AMD EPYC, Intel Xeon).", "HSE06 single point, 4 runs (152 atoms): 392 to 471 s each on 16 vCPUs (AMD EPYC)."]}